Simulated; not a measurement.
{"formula": "Ba4As", "space_group": "Cm", "property": "orbital make-up of the electronic states", "method": {"name": "r²SCAN+rVV10, with Löwdin's projections of the states", "program": "our DFT code", "known_error": "In our tests on 61 crystals, our DFT code and VASP agreed within 0.05 eV on a centre and 1 point on a share nine times in ten, but another choice of orbitals often changes a share by 10 to 60% of itself, and typically moves a centre by 0.1 eV, or by 0.3 for an early metal's d and 0.7 for a metal's p."}, "notes": ["Our DFT code projects the states on free atoms' orbitals, made orthogonal by Löwdin's method, and our own script averages over energy, so counts and shares are approximate.", "A shell's centre is the mean energy of the middle 80% of its filled states, over all its element's atoms, and its marks are the means around their 10% and 90% points. Its count includes its share of the bonds, so a formally empty shell has one too.", "Energies are from the Fermi level, and states are counted down to −17 eV. A shell may have gaps between its marks, so its centre is a mean and needn't be a level. Weight in a distant band can pull a mark far out, and the centre too.", "Densities of states are of both spins, and are converged to about 5%, except beside narrow peaks and in dips. Those at the Fermi level are averaged over about 0.1 eV, so beside a steep edge they take in its tail.", "The rest of the states lies in shells that aren't named, such as most elements' outer s, or in no orbital, as between the atoms. Most metals' empty p shells aren't projected on, so their neighbours' counts and shares take in part of that weight.", "The empty d shell of Ba is projected on for the shares, and not for the counts.", "The d shell of Ba is wide enough to take in part of the neighbours' states, so its weight at the Fermi level can be too high.", "These states are calculated without spin–orbit coupling, which would split Ba 5p.", "The remaining notes are on the crystal's structure and ground state.", "The crystal's structure is within 0.1 Å of space group C2/m."], "caution": "The crystal's structure or ground state is in some doubt; see the notes after the results.", "structure": {"cell": {"a": 15.514, "b": 4.198, "c": 9.669, "beta": 127.54}, "sites": [["Ba", "2a", 0, 0, 0], ["Ba", "2a", 0.0562, 0, 0.5895], ["Ba", "2a", 0.2408, 0, 0.4749], ["Ba", "2a", 0.8154, 0, 0.1119], ["As", "2a", 0.5282, 0, 0.2951]], "relaxed_in": "r²SCAN+rVV10", "starting_structure": "a calculated one from the Alexandria database"}, "values": {"filled_shells": {"Ba 5p": {"electrons_per_atom": 6.0, "centre_eV": -14.59, "lower_mark_eV": -15.0, "upper_mark_eV": -14.2}, "As 4s": {"electrons_per_atom": 1.9, "centre_eV": -10.09, "lower_mark_eV": -11.0, "upper_mark_eV": -9.3}, "As 4p": {"electrons_per_atom": 5.0, "centre_eV": -2.24, "lower_mark_eV": -2.8, "upper_mark_eV": -1.3}}, "states_at_the_fermi_level_per_eV_per_atom": 0.41, "mean_states_per_eV_per_atom_in_ranges_from_the_fermi_level": {"−1.5 to 0 eV": 0.68, "−0.3 to 0 eV": 0.78, "0 to 0.3 eV": 0.54, "0 to 1.5 eV": 1.2}, "shares_at_the_fermi_level_percent": {"Ba 5d": 72, "As 4p": 5, "the rest": 23}, "states_at_the_fermi_level_per_eV_per_atom_of_its_element": {"Ba 5d": 0.37, "As 4s": 0.007, "As 4p": 0.11}}, "ground_state": {"method": "r²SCAN+rVV10", "program": "our DFT code", "energy_above_hull_meV_per_atom": 50, "magnetic_order": "ferromagnetic", "kind_of_order_is_decided_in_this_method": false}, "notes_on_the_results": {"notes": ["Within 1.5 eV of the Fermi level the density of states, per eV and atom and averaged over about 0.1 eV, is highest (1.52) at +1.20 eV. Within 1.5 eV of the Fermi level it is lowest (0.37) at −1.05 eV.", "The remaining notes are on the crystal's structure and ground state.", "The crystal's relaxation moved far from the starting structure.", "The crystal's relaxation began in space group I4/m with 5 atoms in the primitive cell, and didn't keep that symmetry.", "DFT often gives a metal weak moments that the real one lacks, so this one's may not be real."]}, "run_times": {"this_property": ["Our DFT code, r²SCAN+rVV10 single point with density of states, 2 runs (5 atoms, 9×9×9 k-mesh, 17×17×17 k-mesh for the density of states, spin-polarised): 16 to 17 min each on 16 vCPUs (AMD EPYC).", "Our DFT code, r²SCAN+rVV10 single point with density of states, 2 runs (5 atoms, 14×14×14 k-mesh, 17×17×17 k-mesh for the density of states, spin-polarised): 52 to 72 min each on 32 vCPUs (AMD EPYC).", "Our DFT code, r²SCAN+rVV10 single point with density of states, with its SCF unconverged, 2 runs (5 atoms, 14×14×14 k-mesh, 17×17×17 k-mesh for the density of states, spin-polarised): 17 to 20 min each on 16 vCPUs (AMD EPYC).", "Together these used 85 vCPU-hours.", "Of these, the runs added for the analysis of the shells (methods run: r²SCAN+rVV10) used 37 vCPU-hours.", "Of these, the runs added for the analysis of the Fermi level (methods run: r²SCAN+rVV10) used 48 vCPU-hours.", "A calculation may also rest on runs that weren't added for it."]}}